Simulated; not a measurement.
{"formula": "VAuAl", "space_group": "P4/nmm", "property": "magnetic ground state among collinear orders", "method": {"name": "r²SCAN", "program": "dft", "known_error": "On metals of V to Ni other than oxides and halides in our tests, it told rightly whether a magnet has a net moment or is an antiferromagnet in 82 of 96, made strong magnets' net moments 14% too large on average, and gave moments to 13 of 22 that have no magnetic order. Its competing phases and elements may have used one too. Put on one zero, their energies agreed within 0.13 meV per atom in nine of ten, but about one magnetic run in fifty ended in another state."}, "notes": ["The moments are spins alone, and a site's is that within a sphere whose radius is about 0.4 of its atom's shortest bond.", "The values with spin–orbit coupling rest on a further run, with no atom moved and the spins started along c. All the others leave it out."], "caution": "Some of these results are doubtful; see the notes after them.", "structure": {"origin_choice": 2, "cell": {"a": 3.202, "c": 8.977}, "sites": [["V", "2c", 0.25, 0.25, 0.0625], ["Au", "2c", 0.25, 0.25, 0.3878], ["Al", "2c", 0.25, 0.25, 0.7635]], "relaxed_in": "r²SCAN", "starting_structure": "a calculated one from the Alexandria database"}, "values": {"magnetic_order": "antiferromagnetic", "kind_of_order_is_decided_in_this_method": true, "net_moment_μB_per_formula_unit": 0.0, "site_moments_μB": {"V": [1.12, -1.12]}, "with_spin_orbit": {"sizes_of_spin_moments_μB": {"V": 1.13}}, "without_it_on_the_same_k_points": {"sizes_of_spin_moments_μB": {"V": 1.14}}, "list_of_orders": [{"order": "the ground state's order (spins opposed in all of the V–V pairs at 2.49 Å and all at 8.25 Å)", "energy_meV_per_magnetic_atom": -7.3}, {"order": "spins opposed in all of the V–V pairs at 2.49 Å and none at 8.25 Å (0.8 μB on V)", "energy_meV_per_magnetic_atom": -4.9}, {"order": "no moments", "energy_meV_per_magnetic_atom": 0}]}, "ground_state": {"method": "r²SCAN", "program": "dft", "energy_above_hull_meV_per_atom": 67}, "notes_on_the_results": {"notes": ["A first run with spin–orbit coupling lost most or all of the spin moments, or their order. So the values with the coupling are from a repeat from larger moments, which ended with a free energy 6.2 meV per atom lower. The first runs, with the coupling and without it, were on the DFT code, and the repeats on 0.2.0.", "By their coarse meshes of k-points, the list's energies can be several meV off.", "The crystal lies 67 meV per atom above another structure of this formula, one from our own calculations in space group P6_3/mmc.", "Spins are opposed in all of the V–V pairs at 2.53 Å and in none at 3.20 Å. The spins form alternating (100) layers, 1.6 Å apart. Only some starts reach its moments, and DFT often gives such a metal moments that the real one lacks, so this one's may not be real.", "This is the lowest state found from nine collinear starts. The list's distances and energies, per V, are from rougher runs with fewer k-points, on the structure relaxed from parallel spins. With the two compared states relaxed and with the full k-points, this state lies 10.8 meV per V below the state without moments."]}}